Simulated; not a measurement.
{"formula": "AgNb2Se4S2", "space_group": "C2/m", "property": "relaxed structure and formation energy", "method": {"name": "r²SCAN+rVV10", "program": "dft", "known_error": "On layered crystals in our tests, it missed measured formation enthalpies by 0.08 eV per atom and volumes by 1.9% on average. Its competing phases and elements may have used any of our builds. Put on one zero, their energies agreed within 0.13 meV per atom in nine of ten, but about one magnetic run in fifty ended in another state."}, "notes": ["A learned potential took the relaxation's first steps, and DFT finished it. No distortion of lower symmetry was looked for, except any that an order of spins or orbitals brings, so the crystal may be unstable against one.", "The hull is built from a list of measured and predicted phases of these elements, in the same method. Most of those were relaxed by a learned potential and then loosely by DFT, which in a few left the potential's cell as it was.", "In our tests the cohesive energies of 22 transition metals missed by 0.4 eV per atom on average, and a compound carries its elements' errors in proportion.", "The states at the Fermi level are averaged over about 0.1 eV.", "A label such as Se1 counts that element's sites, in the structure's order.", "The formation energy is relative to fcc Ag, bcc Nb, trigonal Se and orthorhombic S₈.", "Our list of phases has no other structure of this formula, so none was compared."], "structure": {"cell": {"a": 12.414, "b": 3.327, "c": 10.304, "beta": 113.37}, "sites": [["Ag", "2a", 0, 0, 0], ["Nb", "4i", 0.3195, 0, 0.712], ["Se", "4i", 0.0084, 0, 0.2553], ["Se", "4i", 0.3405, 0, 0.4552], ["S", "4i", 0.2157, 0, 0.1319]], "relaxed_in": "r²SCAN+rVV10", "before_relaxation": {"source": "a calculated one from the Open Quantum Materials Database", "space_group": "C2/m", "cell": {"a": 13.325, "b": 3.346, "c": 10.84, "beta": 117.87}, "sites": [["Ag", "2a", 0, 0, 0], ["Nb", "4i", 0.3228, 0, 0.7101], ["Se", "4i", 0.0118, 0, 0.2496], ["Se", "4i", 0.3362, 0, 0.4628], ["S", "4i", 0.21, 0, 0.1437]]}}, "values": {"formation_energy_eV_per_atom": -0.714, "energy_above_hull_meV_per_atom": 76, "cohesive_energy_eV_per_atom": 4.46, "band_gap_eV": 0.0, "states_at_fermi_level_per_eV_per_atom": 0.56, "unenhanced_sommerfeld_coefficient_mJ_per_K2_per_mol_of_atoms": 1.31, "density_g_per_cm3": 5.73, "volume_Å3_per_atom": 21.7, "magnetic_order": "none", "dimensions_of_bonding": 2, "is_polar": false, "nearest_neighbours_Å": {"Nb–S": 2.47, "Ag–S": 2.48, "Ag–Se": 2.59, "Nb–Se": 2.62}, "neighbours": {"Ag": "2 S at 2.48 Å, 2 Se at 2.59 Å, 2 Ag at 3.33 Å and 4 Nb at 3.36 Å [AgS₂Se₂ square, angles 81 to 99°]", "Nb": "2 S at 2.47 Å, 5 Se (2 at 2.62, 2 at 2.64 and 1 at 2.76 Å), 2 Nb at 3.33 Å and 2 Ag at 3.36 Å", "Se1": "1 Ag at 2.59 Å and 2 Nb at 2.62 Å", "Se2": "3 Nb (2 at 2.64 and 1 at 2.76 Å)", "S": "2 Nb at 2.47 Å and 1 Ag at 2.48 Å"}, "lowest_mixture_of_other_formulas": [{"formula": "NbSe3", "space_group": "P2_1/m", "share_of_atoms": 0.444, "formation_energy_eV_per_atom": -0.801, "structure_is_from": "the Materials Project"}, {"formula": "AgNb3S6", "space_group": "P6_3/mcm", "share_of_atoms": 0.37, "formation_energy_eV_per_atom": -1.124, "structure_is_by_analogy": true}, {"formula": "AgSe2", "space_group": "Pa-3", "share_of_atoms": 0.148, "formation_energy_eV_per_atom": -0.088, "structure_is_by_analogy": true}, {"formula": "Ag2Se", "space_group": "P2_12_12_1", "share_of_atoms": 0.037, "formation_energy_eV_per_atom": -0.125, "structure_is_from": "the Materials Project"}], "energy_above_that_mixture_meV_per_atom": 76}, "notes_on_the_results": {"notes": ["Through its 2 Se and 2 S, Ag shares edges with 4 Nb. Through its 5 Se and 2 S, Nb shares faces with 2 Nb, and edges with 2 Ag and 2 Nb.", "The strongest bonds, judged by their lengths, form layers, and the shortest contact between those is S–S at 3.57 Å.", "No lower state came from starting with parallel spins."]}, "run_times": {"relaxation_and_ground_state": ["The learned potential PET-MAD, first guess at the structure, which DFT may not use (9 atoms): 13 s on 4 vCPUs (AMD EPYC).", "r²SCAN+rVV10 single point (9 atoms, 54 k-points, spin-polarised): 12 s on 4 vCPUs (AMD EPYC).", "r²SCAN+rVV10 single point, 3 runs (9 atoms, 225 k-points, light settings): from 7 s to 12 s (spin-polarised) on 16 vCPUs (AMD EPYC), summing to 30 s.", "r²SCAN+rVV10 relaxation, 2 runs (9 atoms): 18 s (225 k-points, 8 steps) and 20 s (480 k-points, 6 steps) on 16 vCPUs (AMD EPYC).", "r²SCAN+rVV10 single point with band energies (9 atoms, 240 k-points, bands at 346 k-points): 11 s on 16 vCPUs (AMD EPYC).", "Together these used 23 vCPU-minutes."]}}